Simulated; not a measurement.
{"formula": "NbTeSeI2", "space_group": "C2/m", "property": "band gap", "method": {"name": "HSE06, without phonons or spin–orbit coupling, but for the values that name the coupling", "program": "dft", "known_error": "We have no test on such crystals, and in our tests on other compounds of early transition metals HSE06 was usually wider than the measured gap, mostly an edge of absorption, by 0.4 to 1.0 eV."}, "notes": ["HSE06's band edges were sought on its k-mesh, at points where the ground state's bands lie at or near their edges, and where its own levels pointed to a narrower gap. So a place that symmetry doesn't fix is usually taken from those bands, and is only rough.", "The change that spin–orbit coupling makes to the gap is from HSE06 made self-consistent with it.", "Coordinates of k are in the reciprocal axes of the conventional cell."], "values": {"band_gap_eV": 1.24, "gap_type": "indirect", "valence_top_at": "near k = (0, 0.6, 0.5)", "conduction_bottom_at": "Γ", "least_direct_gap_eV": 1.57, "least_direct_gap_at": "near k = (0.11, 0, 0.07)", "band_gap_with_spin_orbit_eV": 1.23, "least_direct_gap_with_spin_orbit_eV": 1.53}, "structure": {"cell": {"a": 7.186, "b": 12.318, "c": 7.782, "beta": 112.98}, "sites": [["Nb", "4g", 0, 0.121, 0], ["Te", "4i", 0.166, 0, 0.3374], ["Se", "4i", 0.3262, 0, 0.1081], ["I", "8j", 0.2217, 0.2059, 0.7708]], "relaxed_in": "r²SCAN+rVV10", "starting_structure": "a calculated one, made by putting other elements into a structure from the Materials Project or the Crystallography Open Database and relaxing it with the learned potential PET-OMat"}, "ground_state": {"method": "r²SCAN+rVV10", "program": "dft", "energy_above_hull_meV_per_atom": 15, "band_gap_eV": 0.68, "band_gap_with_spin_orbit_eV": 0.68, "magnetic_order": "none"}, "run_times": {"this_property": ["HSE06 single point with band energies, 2 runs (10 atoms): 11 s (18 k-points, bands at 2 k-points) and 45 s (63 k-points, bands at 7 k-points) on 16 vCPUs.", "HSE06+SOC single point with band energies (10 atoms, 18 k-points, bands at 2 k-points): 1.8 min on 32 vCPUs (Intel Xeon).", "Together these used 72 vCPU-minutes."]}}